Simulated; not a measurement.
{"formula": "CoSb3", "space_group": "Im-3", "property": "the electronic and static permittivities, Born charges and optical vibrations at Γ", "method": {"name": "the dielectric response, starting from the crystal as relaxed in r²SCAN0", "program": "our DFT code", "as_run": ["Our DFT code calculated the response to a field and the vibrations at Γ by perturbation theory in r²SCAN0, for the relaxed crystal. The force constants come from a coarser k-mesh than usual, and are corrected by the change that r²SCAN shows between the two."], "in_general": "Perturbation theory gives the electronic permittivity and, except in most magnets, the Born charges. Where it can't take the ground state's functional, another stands in. Harmonic vibrations give the ions' part. Against measurements, r²SCAN's electronic permittivity was typically 5% off (HSE06's 2%), at worst 31% high or 66% low, and the top frequency 3%. Across 120 crystals, r²SCAN's static permittivity was typically 4% off below 20, and 21% above. Our DFT code gives the electrons' response and force constants. A repeat uses VASP. Our own scripts take slopes where runs give only forces or Berry phases, impose symmetry and sum rules, find the modes, and apply Gonze and Lee's formulas."}, "notes": ["Our DFT code calculated the response to a field and the vibrations at Γ by perturbation theory in r²SCAN0, for the relaxed crystal. The force constants come from a coarser k-mesh than usual, and are corrected by the change that r²SCAN shows between the two."], "caution": "Some of these results are doubtful; see the notes after them.", "values": {"electronic_permittivity": null, "static_permittivity": null, "refractive_index": null, "birefringence": null, "lowest_optical_vibration_at_Γ_in_cm⁻¹": null, "highest_vibration_at_Γ_without_the_longitudinal_shift_in_cm⁻¹": null, "highest_vibration_at_Γ_with_the_longitudinal_shift_in_cm⁻¹": null}, "structure": {"cell": {"a": 8.99}, "sites": [["Co", "8c", 0.25, 0.25, 0.25], ["Sb", "24g", 0, 0.1571, 0.3358]], "relaxed_in": "r²SCAN0", "starting_structure": "a measured one from the Crystallography Open Database"}, "notes_on_the_results": {"notes": ["This tool's values are printed only as calculated, and are too unsure to count as results. The response to a field didn't converge with the k-points of our usual mesh, and no finer one was run.", "Electronic permittivity ε∞, with the ions held: 17.33. Well below the gap and above the vibrations, the mean gives a refractive index of 4.163.", "Born charges in e, as means over directions: Co −4.56 (principal values −4.85, −4.85 and −3.99), Sb +1.52 (principal values +0.93, +1.28 and +2.35).", "Static permittivity, with the ions free and the cell held: 21.5. Of the 4.14 that the ions add to the mean, 1.38 comes from the vibration at 260 cm⁻¹ (kinetic energy 87% Co and 13% Sb), 1.23 from that at 128 cm⁻¹ (91% Sb) and 1.05 from that at 287 cm⁻¹ (84% Co and 16% Sb). The polar vibrations' mean frequency, weighted by what each adds and taken over inverse squares, is 188 cm⁻¹.", "Optical vibrations at Γ, without the longitudinal shift, run from 89 to 287 cm⁻¹, and number 45. The lowest one's kinetic energy is 99% Sb, and the highest one's 84% Co and 16% Sb. With the field that a long polar wave brings, the highest frequency in any direction is 300 cm⁻¹."], "on_the_method": {"caveats": ["This tool's values are printed only as calculated, and are too unsure to count as results."]}}, "run_times": {"this_calculation": ["Our DFT code, r²SCAN0 DFPT Γ-point phonons with their ground state (16 atoms, 3×3×3 k-mesh): 18 min on 32 vCPUs (Intel Xeon).", "Our DFT code, r²SCAN DFPT Γ-point phonons with their ground state, 2 runs (16 atoms): 1.9 min (3×3×3 k-mesh) and 8.1 min (5×5×5 k-mesh) on 16 vCPUs (AMD EPYC).", "Our DFT code, r²SCAN0 single point (16 atoms, 3×3×3 k-mesh): 42 s on 16 vCPUs (AMD EPYC).", "Our DFT code, r²SCAN0 DFPT permittivity and Born charges with their ground state (16 atoms, 3×3×3 k-mesh): 10 min on 32 vCPUs (Intel Xeon).", "Together these used 18 vCPU-hours."]}}